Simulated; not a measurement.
{"formula": "BaAu4Ge2", "space_group": "C2/m", "property": "Mössbauer parameters", "of": {"nucleus": "197Au"}, "method": {"name": "r²SCAN", "program": "dft", "known_error": "Those of linear gold(I) were 11 to 38% too small, and those of square-planar gold(III) up to 1.9 mm/s off, most of all where the measured one is near zero."}, "notes": ["Spin–orbit coupling is left out, which can move the gradients at and beside Au. In our tests it moved some heavy elements' by next to nothing, and Bi's in Bi₂Se₃ by over half.", "The line was fitted to shifts from −1.47 to +2.45 mm/s, so one outside that range may be further off."], "structure": {"cell": {"a": 7.245, "b": 6.509, "c": 6.975, "beta": 105.48}, "sites": [["Ba", "2a", 0, 0, 0], ["Au", "8j", 0.1654, 0.2345, 0.662], ["Ge", "4i", 0.4616, 0, 0.7934]], "relaxed_in": "r²SCAN", "starting_structure": "a calculated one from the Alexandria database"}, "values": {"sites": {"Au": {"isomer_shift_mm_per_s": null, "quadrupole_splitting_mm_per_s": -2.47, "Vzz_1e21_V_per_m2": -22.6, "asymmetry": 0.44, "Vzz_axis": "at 20° to its shortest bond (to Ge)"}}}, "ground_state": {"method": "r²SCAN", "program": "dft", "energy_above_hull_meV_per_atom": 63, "magnetic_order": "none"}, "notes_on_the_results": {"notes": ["The parameters are for atoms at rest. Velocities are for the γ ray of 77.3 keV. The splitting has the sign of eQVzz, for the ground level's tabulated quadrupole moment Q of +547 mb (Stone, IAEA, INDC(NDS)-0833, 2021).", "At Au the isomer shift comes out as +3.41 mm/s.", "By Löwdin's projections in the DFT code, Au's d orbitals hold 9.69 electrons, and dxy + dx²−y² − (dxz + dyz)/2 − dz² is +0.08, with z along the axis of Vzz. These counts move charge from anions to cations, so they compare only between sites with like neighbours, and to about 0.03 electron. A positive imbalance makes Vzz more positive, but uneven p orbitals, which aren't counted, often outweigh it.", "The isomer shift is against a source in Pt, from the density at the nucleus by a straight line that is fitted to the measured shifts of 12 sites. It misses those by nearly a fifth of their range, so the shift isn't given as a value."]}, "run_times": {"this_property": ["r²SCAN single point with electric field gradients (7 atoms, 2,888 k-points): 1.9 min on 16 vCPUs (Intel Xeon).", "r²SCAN single point with electric field gradients on a coarser k-mesh as a check (7 atoms, 1,296 k-points): 1.8 min on 4 vCPUs (Intel Xeon).", "r²SCAN single point (7 atoms, 600 k-points): 20 s on 16 vCPUs (Intel Xeon).", "Together these used 43 vCPU-minutes."]}}